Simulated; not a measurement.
{"formula": "HfGeO4", "space_group": "I4_1/a", "property": "relaxed structure and ground state", "method": {"name": "PBE0", "program": "dft", "in_general": "The crystal is relaxed with density functional theory in a plane-wave PAW code, using PBE0, a hybrid functional with a quarter of exact exchange, with spin. DFT starts from a learned potential's guess (PET-MAD or PET-OMat) where that lies near the starting structure, and from the starting structure too where the guess goes far. A few collinear magnetic orders are tried wherever a moment survives, and the relaxation keeps the starting symmetry unless such an order lowers it. All this is at 0 K, for perfectly ordered crystals, without zero-point energy, spin–orbit coupling, a Hubbard U or long-range dispersion forces. Here r²SCAN relaxes each crystal first and searches its magnetic orders. PBE0 then relaxes it again on a coarser k-mesh, and its energy is corrected to the usual mesh by the change that r²SCAN shows between the two. In HSE06, where we tested it, that leaves an error of about 2 meV per atom in an insulator, and up to 20 in a metal. Where both functionals give a crystal no moments and a gap of over 0.15 eV, and r²SCAN shows that the coarser mesh displaces its structure, that is corrected in the same way."}, "values": {"volume_Å3_per_atom": 10.31, "density_g_per_cm3": 8.46, "formation_energy_eV_per_atom": -2.696, "band_gap_eV": 7.0, "least_direct_gap_eV": 7.15, "magnetic_order": "none"}, "structure": {"origin_choice": 2, "cell": {"a": 4.852, "c": 10.509}, "sites": [["Hf", "4a", 0, 0.25, 0.125], ["Ge", "4b", 0, 0.25, 0.625], ["O", "16f", 0.1718, 0.0179, 0.2932]], "relaxed_in": "PBE0", "starting_structure": "a measured one from the Crystallography Open Database", "before_relaxation": {"space_group": "I4_1/a", "origin_choice": 2, "cell": {"a": 4.862, "c": 10.497}, "sites": [["Hf", "4a", 0, 0.25, 0.125], ["Ge", "4b", 0, 0.25, 0.625], ["O", "16f", 0.1739, 0.0178, 0.2919]]}}, "measured": ["Measured at an unlisted temperature: a = 4.862 Å and c = 10.497 Å (Ennaciri et al., Journal of the Less Common Metals, 1986; COD 1001684). The relaxed volume is 0.3% smaller. In the measured cell, the relaxed fractional coordinates put every atom within 0.02 Å of its measured place."], "notes_on_the_results": {"notes": ["Relaxed HfGeO₄: space group I4_1/a, 12 atoms in the primitive cell, 10.31 Å³ per atom, 8.46 g/cm³", "Neighbours: Hf has 8 O (4 at 2.13 and 4 at 2.26 Å) [HfO₈ triangular dodecahedron]. Ge has 4 O at 1.77 Å [GeO₄ tetrahedron, angles 104 to 122°]. O has 1 Ge at 1.77 Å and 2 Hf at 2.13 and 2.26 Å. The shortest Hf–Ge distance is 3.43 Å, Hf–Hf 3.58 Å and Ge–Ge 3.58 Å.", "Formation energy: −2.696 eV per atom, from hcp Hf (space group P6_3/mmc), Ge (space group Fd-3m) and O₂ molecules.", "Magnetism: no moments.", "r²SCAN had relaxed the crystal to 10.33 Å³ per atom.", "Band gap (PBE0): 7.00 eV, indirect, from Γ to a point near k = (0.58, 0.15, 0.02). The least direct gap is 7.15 eV, at Γ. On this structure r²SCAN's gap is 5.02 eV, and its least direct gap is 5.16 eV. Here k is in the reciprocal axes of the conventional cell."]}, "run_times": {"this_calculation": ["r²SCAN single point, 4 runs (12 atoms): from 5 s (32 k-points) to 16 s (432 k-points) on 4 vCPUs, summing to 39 s.", "r²SCAN relaxation (12 atoms, 75 k-points, 5 steps): 4 s on 16 vCPUs (AMD EPYC).", "PBE0 relaxation (12 atoms, 32 k-points, 4 steps): 26 s on 16 vCPUs (Intel Xeon).", "r²SCAN single point with band energies, 3 runs (12 atoms, 75 k-points): from 4 s (bands at 19 k-points) to 10 s (bands at 81 k-points) on 4 vCPUs (AMD EPYC), summing to 22 s.", "PBE0 single point with band energies (12 atoms, 4×4×4 k-mesh, bands at 2 k-points): 21 s on 16 vCPUs (AMD EPYC).", "Together these used 18 vCPU-minutes."]}}